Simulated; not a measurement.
{"formula": "NdPO4", "space_group": "P2_1/c", "property": "the elastic constants, and the bulk, shear and Young's moduli", "method": {"name": "small strains, starting from the crystal as relaxed in PBEsol", "program": "our DFT code", "run_in": "PBEsol", "as_run": ["Our DFT code strained the relaxed crystal, in PBEsol."], "in_general": "The cell is strained slightly along each independent direction, its atoms are relaxed, and the elastic constants are read from the stresses, in the ground state's own method and magnetic order. The moduli are Hill's means for a dense polycrystal at 0 K. They say how a perfect crystal gives at first, and nothing of when it yields or breaks. Our DFT code, VASP or ABINIT gives the forces and stresses, and our own scripts fit the constants to them. Outside our DFT code they also relax the atoms, and they correct VASP's stress for its cutoff.", "caveats": ["Our PAW files hold the 4f electrons of Nd in the core, as those of a trivalent ion, so its 4f moments and levels are left out unless a method treats that shell by name."]}, "notes": ["Our DFT code strained the relaxed crystal, in PBEsol."], "values": {"bulk_modulus_in_GPa": 124, "shear_modulus_in_GPa": 60, "Young's_modulus_in_GPa": 156}, "structure": {"cell": {"a": 6.378, "b": 6.963, "c": 8.11, "beta": 126.02}, "sites": [["Nd", "4e", 0.1832, 0.1571, 0.2825], ["P", "4e", 0.3094, 0.662, 0.1969], ["O", "4e", 0.115, 0.6669, 0.6176], ["O", "4e", 0.1896, 0.5036, 0.251], ["O", "4e", 0.3377, 0.6042, 0.0266], ["O", "4e", 0.4111, 0.2124, 0.1238]], "relaxed_in": "PBEsol", "starting_structure": "a measured one from the Crystallography Open Database"}, "notes_on_the_results": {"notes": ["Elastic constants in GPa (atoms relaxed under strains of about 1%, x along a and y in the plane of a and b): C₁₁ = 267, C₁₂ = 72.1, C₁₃ = 75.9, C₂₂ = 229, C₂₃ = 74.9, C₃₃ = 195, C₄₄ = 55.7, C₅₅ = 51.6, C₆₆ = 52.8, C₁₅ = −0.2, C₂₅ = −19.1, C₃₅ = −15.0, C₄₆ = −14.1.", "A polycrystal, by Hill's mean: bulk modulus 124 GPa, shear modulus 60.4 GPa, Young's modulus 156 GPa, Poisson's ratio 0.29."]}, "run_times": {"this_calculation": ["Our DFT code, PBEsol relaxation in a fixed cell for the elastic constants, 9 runs (24 atoms, 72 k-points): from 10 s (4 steps) to 48 s (6 steps) on 16 vCPUs, summing to 4.1 min."]}}